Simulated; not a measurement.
{"formula": "HfSnO3", "space_group": "R-3", "property": "Bader charges", "method": {"name": "r²SCAN+rVV10, with Bader's analysis of the density", "program": "our DFT code", "known_error": "In our tests on over 100 crystals, our DFT code's and VASP's mean charges of an element differed by 0.01 e in the median, and by about 0.3 e at most, in perchlorates, where our DFT code's match a calculation with all the electrons."}, "notes": ["A Bader charge is not an oxidation state: in a salt it's usually smaller, and in an alloy it also counts how the atoms share the space.", "Our own script averages the atoms' charges, and gives any maximum of the density on a bond between two like atoms of a non-metal or metalloid to those atoms.", "The values leave out spin–orbit coupling.", "The remaining notes are on the crystal's structure and ground state.", "The gap in r²SCAN+rVV10 is typically 20 to 30% too narrow, by our tests."], "caution": "The crystal's structure or ground state is in some doubt; see the notes after the results.", "values": {"mean_charges_e": {"Hf": 2.68, "Sn": 1.41, "O": -1.36}, "mean_basin_volumes_Å3": {"Hf": 9.9, "Sn": 27.4, "O": 15.4}}, "structure": {"cell": {"a": 5.376, "c": 20.384}, "sites": [["Hf", "6c", 0, 0, 0.1674], ["Sn", "6c", 0, 0, 0.3921], ["O", "18f", 0.0014, 0.3442, 0.5539]], "relaxed_in": "r²SCAN+rVV10", "starting_structure": "a calculated one from the Materials Project"}, "ground_state": {"method": "r²SCAN+rVV10", "program": "our DFT code", "energy_above_hull_meV_per_atom": 149, "magnetic_order": "none"}, "notes_on_the_results": {"notes": ["The remaining notes are on the crystal's structure and ground state.", "Learned potentials relaxed some other structures of this formula and put them higher, and DFT didn't calculate them, so one may still be lower."]}, "run_times": {"this_property": ["Our DFT code, r²SCAN+rVV10 single point with Bader charges (10 atoms, 245 k-points): 31 s on 4 vCPUs (AMD EPYC)."]}}